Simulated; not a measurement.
{"series": "Loss of acac from M(acac)(cod) as a radical, in the gas", "what_changes": "the central atom, M", "about": "These values are gathered from the members' own records, and the series may have further members that aren't given here. A pair of members is compared in the methods that have both. The methods disagree on it if two put it in opposite orders, each by more than any stated margin, and it's otherwise too close to tell if one is within that margin. Signs are counted likewise. A percentage is null where the mean size is within the margin. Agreement between methods doesn't show that they're right.", "quantities": [{"quantity": "the reaction's enthalpy at 298 K, in kJ/mol", "methods_and_checks": ["Single points, in Gaussian bases, on PBE0-D3(BJ) structures, with shared vibrational and spin–orbit terms. CCSD(T) is in a triple-zeta basis, with MP2's correction to quadruple zeta. A member may never have been made. The check that follows covers only the members that are marked as within it. On 30 measured transition metals' bond enthalpies (nearly all to F, Cl or methyl, and none of them to Zr or Hf), ωB97M-V is off by a mean of 18 kJ/mol (4.8%), and passes the marks that were set beforehand."], "members": [{"member": "Co(acac)(cod)", "note": "The reaction energy by ωB97M(2) lies 39 kJ/mol outside the range of ωB97M-V, PBE0-D3(BJ) and r²SCAN-D4. Either side may be wrong, as where one determinant describes a species badly. The methods disagree on the spin of Co(acac)(cod): the singlet is lower in r²SCAN-D4 and ωB97M(2). Every value is for the triplet. In ωB97M-V, Co(cod) is a mixture of spins (⟨S²⟩ is 1.05, against 0.75 for a pure doublet), and its energy isn't corrected for that.", "ωB97M-V": 425.8, "PBE0-D3(BJ)": 412.3, "r²SCAN-D4": 411.8, "ωB97M(2)": 372.5}, {"member": "Rh(acac)(cod)", "ωB97M-V": 417.1, "PBE0-D3(BJ)": 410.7, "r²SCAN-D4": 429.3, "ωB97M(2)": 446.4, "CCSD(T)": 435.0}, {"member": "Ir(acac)(cod)", "ωB97M-V": 491.7, "PBE0-D3(BJ)": 482.2, "r²SCAN-D4": 491.1, "ωB97M(2)": 514.7, "CCSD(T)": 496.0}], "agreement": {"margin": 4.0, "all methods": {"on_each_member's_sign": {"agree": 3, "disagree": 0}, "on_each_pair's_order": {"agree": 2, "disagree": 1}}, "PBE0-D3(BJ) against ωB97M-V": {"on_each_member's_sign": {"agree": 3, "disagree": 0}, "on_each_pair's_order": {"agree": 2, "disagree": 0, "too_close_to_tell": 1}, "mean_difference": -9.8, "mean_absolute_difference_as_percent_of_the_mean_size": 2.2, "mean_absolute_difference_in_changes_between_members_as_percent_of_their_mean_size": 9.5}, "r²SCAN-D4 against ωB97M-V": {"on_each_member's_sign": {"agree": 3, "disagree": 0}, "on_each_pair's_order": {"agree": 2, "disagree": 1}, "mean_difference": -0.8, "mean_absolute_difference_as_percent_of_the_mean_size": 2.0, "mean_absolute_difference_in_changes_between_members_as_percent_of_their_mean_size": 35.1}, "ωB97M(2) against ωB97M-V": {"on_each_member's_sign": {"agree": 3, "disagree": 0}, "on_each_pair's_order": {"agree": 2, "disagree": 1}, "mean_difference": -0.333, "mean_absolute_difference_as_percent_of_the_mean_size": 7.9, "mean_absolute_difference_in_changes_between_members_as_percent_of_their_mean_size": 110.7}, "CCSD(T) against ωB97M-V": {"on_each_member's_sign": {"agree": 2, "disagree": 0}, "on_each_pair's_order": {"agree": 1, "disagree": 0}, "mean_difference": 11.1, "mean_absolute_difference_as_percent_of_the_mean_size": 2.4, "mean_absolute_difference_in_changes_between_members_as_percent_of_their_mean_size": 18.2}}}]}